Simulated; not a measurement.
{"formula": "MgNiCo3O8", "space_group": "R-3m", "property": "band gap", "method": {"name": "HSE06, without phonons or spin–orbit coupling", "program": "dft", "known_error": "In our tests on 44 magnetic insulators of 3d metals, HSE06 missed the measured gap, mostly an edge of absorption, by 0.7 eV on average, and was usually too wide."}, "notes": ["The least direct gap is taken within one spin.", "Coordinates of k are in the reciprocal axes of the conventional cell.", "The remaining notes are on the crystal's structure and ground state.", "r²SCAN+U can choose the wrong magnetic order, or give one to a crystal that really has none."], "caution": "The crystal's structure or ground state is in some doubt; see the notes after the results.", "values": {"band_gap_eV": 2.37, "gap_type": "between opposite spins", "valence_top_at": "zone-boundary point k = (0.5, 0, 0.5)", "conduction_bottom_at": "zone-boundary point k = (0, 0.5, 1)", "least_direct_gap_eV": 2.45, "least_direct_gap_at": "zone-boundary point k = (0.5, 0, 0.5)", "sizes_of_the_largest_moments_within_atomic_spheres_μB": {"Ni": 1.71, "Co": 1.09, "O": 0.14}}, "structure": {"cell": {"a": 5.721, "c": 14.295}, "sites": [["Mg", "3a", 0, 0, 0], ["Ni", "3b", 0, 0, 0.5], ["Co", "9e", 0.5, 0, 0], ["O", "6c", 0, 0, 0.2665], ["O", "18h", 0.1535, 0.8465, 0.5978]], "relaxed_in": "r²SCAN+U (U = 2.4 eV on Ni and 2.3 eV on Co)", "starting_structure": "a calculated one from the Materials Project"}, "ground_state": {"method": "r²SCAN+U", "program": "dft", "energy_above_hull_meV_per_atom": 111, "band_gap_eV": 1.32, "magnetic_order": "ferrimagnetic"}, "notes_on_the_results": {"notes": ["The valence top is in the minority spin, and the conduction bottom in the other.", "The remaining notes are on the crystal's structure and ground state.", "Another structure of this formula, one from the Materials Project in space group R3m, lies 31 meV per atom below the crystal."]}, "run_times": {"this_property": ["HSE06 single point with band energies (13 atoms, 4×4×4 k-mesh, bands at 1 k-point, spin-polarised): 38 s on 16 vCPUs (AMD EPYC)."]}}